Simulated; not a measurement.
{"formula": "HfPtSi2", "space_group": "Cmcm", "property": "relaxed structure and formation energy", "method": {"name": "r²SCAN", "program": "dft", "known_error": "On alloys and other crystals with few anions or none in our tests, it missed measured formation enthalpies by 0.05 eV per atom and volumes by 1.5% on average. Its competing phases and elements may have used any of our builds. Put on one zero, their energies agreed within 0.13 meV per atom in nine of ten, but about one magnetic run in fifty ended in another state."}, "notes": ["A learned potential took the relaxation's first steps, and DFT finished it. No distortion of lower symmetry was looked for, except any that an order of spins or orbitals brings, so the crystal may be unstable against one.", "The values with spin–orbit coupling rest on a further run, with no atom moved. All the others leave it out.", "The hull is built from a list of measured and predicted phases of these elements, in the same method. Most of those were relaxed by a learned potential and then loosely by DFT, which in a few left the potential's cell as it was.", "In our tests the cohesive energies of 22 transition metals missed by 0.4 eV per atom on average, and a compound carries its elements' errors in proportion.", "The states at the Fermi level are averaged over about 0.1 eV.", "A label such as Si1 counts that element's sites, in the structure's order.", "The formation energy is relative to hcp Hf, fcc Pt and diamond Si.", "Our list of phases has no other structure of this formula, so none was compared."], "structure": {"cell": {"a": 3.705, "b": 17.895, "c": 3.894}, "sites": [["Hf", "4c", 0, 0.0795, 0.25], ["Pt", "4c", 0, 0.3335, 0.25], ["Si", "4c", 0, 0.4642, 0.25], ["Si", "4c", 0, 0.7467, 0.25]], "relaxed_in": "r²SCAN", "before_relaxation": {"source": "a calculated one from the Alexandria database", "space_group": "Cmcm", "cell": {"a": 3.706, "b": 17.998, "c": 3.925}, "sites": [["Hf", "4c", 0, 0.08, 0.25], ["Pt", "4c", 0, 0.334, 0.25], ["Si", "4c", 0, 0.4649, 0.25], ["Si", "4c", 0, 0.7461, 0.25]]}}, "values": {"formation_energy_eV_per_atom": -0.778, "energy_above_hull_meV_per_atom": 94, "cohesive_energy_eV_per_atom": 6.12, "band_gap_eV": 0.0, "states_at_fermi_level_per_eV_per_atom": 0.15, "unenhanced_sommerfeld_coefficient_mJ_per_K2_per_mol_of_atoms": 0.35, "density_g_per_cm3": 11.06, "volume_Å3_per_atom": 16.14, "magnetic_order": "none", "formation_energy_with_spin_orbit_eV_per_atom": -0.774, "band_gap_with_spin_orbit_eV": 0.0, "states_at_fermi_level_with_spin_orbit_per_eV_per_atom": 0.14, "dimensions_of_bonding": 3, "is_polar": false, "nearest_neighbours_Å": {"Si–Si": 2.33, "Pt–Si": 2.34, "Hf–Si": 2.77}, "neighbours": {"Hf": "10 Si (6 at 2.77 to 2.80 and 4 at 3.52 to 3.67 Å), 4 Pt at 3.11 Å and 4 Hf (2 at 3.45 and 2 at 3.70 Å)", "Pt": "5 Si (1 at 2.34 and 4 at 2.42 Å) and 4 Hf at 3.11 Å", "Si1": "2 Si at 2.33 Å, 1 Pt at 2.34 Å and 6 Hf (2 at 2.77 and 4 at 2.80 Å)", "Si2": "4 Pt at 2.42 Å, 4 Si at 2.69 Å and 2 Hf at 3.52 Å"}, "shortest_distances_of_other_pairs_Å": {"Pt–Pt": 3.7}, "lowest_mixture_of_other_formulas": [{"formula": "HfPtSi", "space_group": "Pnma", "share_of_atoms": 0.75, "formation_energy_eV_per_atom": -1.163, "structure_is_from": "the Materials Project"}, {"formula": "Si", "share_of_atoms": 0.25}], "energy_above_that_mixture_meV_per_atom": 94}, "notes_on_the_results": {"notes": ["No lower state came from starting with parallel spins.", "Its electrons could fill whole bands, but these overlap the next by at least 1.57 eV."]}, "run_times": {"relaxation_and_ground_state": ["The learned potential PET-MAD, first guess at the structure, which DFT may not use (8 atoms): 12 s on 4 vCPUs (AMD EPYC).", "r²SCAN single point, 5 runs (8 atoms): from 15 s (72 k-points, spin-polarised) to 33 s (720 k-points) on 4 vCPUs (Intel Xeon), summing to 1.9 min.", "r²SCAN relaxation, 2 runs (8 atoms): 12 s (320 k-points, 6 steps) and 15 s (720 k-points, 5 steps) on 16 vCPUs.", "r²SCAN single point with band energies (8 atoms, 384 k-points, bands at 292 k-points): 9 s on 16 vCPUs (Intel Xeon).", "r²SCAN single point with density of states (8 atoms, 216 k-points, 1,728-point k-mesh for the density of states): 12 s on 16 vCPUs (Intel Xeon).", "r²SCAN+SOC single point with density of states (8 atoms, 216 k-points, 1,728-point k-mesh for the density of states): 55 s on 16 vCPUs (Intel Xeon).", "Together these used 36 vCPU-minutes."]}}